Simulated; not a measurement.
{"step": "BN(C(CH3)(NCH3))(CH3)* → Me-amd* + B*", "abbreviations": {"Me-amd": "N,N'-dimethylacetamidinate, C4H9N2"}, "face": "Rh(111)", "about": "Part of a network of reactions for the thermal atomic layer deposition of Rh on itself. The slab was cut from the crystal at rev-vdW-DF2's lattice (a = 3.811 Å), and is 6.6 Å thick, with its lowest 50% of atoms held. In rev-vdW-DF2's tests of this slab with Cl, CO and an adatom, a finer k-mesh than the energies' moved an energy of adsorption by up to 0.01 eV (0.6%), a wider cell (where the site was the same) by 0.04 eV (2.1%), and more held layers by 0.06 eV (3.0%), where the percentages are of those energies' mean size. The clean slab has no moment in rev-vdW-DF2, but r²SCAN+rVV10 has a magnetic state that is 3 meV an atom lower, which isn't used.", "method": "Plane-wave PAW DFT in our DFT code. rev-vdW-DF2 made the structures and vibrations, from starts that learned potentials proposed, and r²SCAN+rVV10, optB88-vdW and RPBE are single points on those structures. optB88-vdW is close kin to rev-vdW-DF2, so their agreement shows little, and RPBE has no dispersion, so it binds large fragments too weakly. A star marks what is adsorbed. Each fragment is alone in its cell on a clean face, where a film that grows is crowded and rough. Energies are electronic, with no zero-point energy unless they say so. The slab is Rh64, with its lowest 32 atoms held, in a cell of 1.01 nm² by 25 Å, with a dipole correction. Its k-mesh is 2×2 shifted for structures and 3×3 shifted for energies, which are extrapolated from a Gaussian smearing of 0.2 eV. Each energy had a search for lower electronic states. rev-vdW-DF2's also tested for a magnet, and the other methods have spin only where it found one. Wavenumbers are with the slab held still, so by the reduced mass the stretch of a bond to one of its atoms is too low, by up to about half where that atom is much the lighter. Reactants and products are each at their lowest found, and apart, from runs that aren't among those timed here. Atoms count as bonded within 1.22 times the sum of their covalent radii plus 0.1 Å, and hollows of different stacking aren't told apart.", "search": "The learned potential PET-MAD began 18 scans and 40 guesses with the bonds half made, and refined the lowest, which it also tried at 24 other places. Another learned potential climbed from 32 copies of the lowest tops. DFT tried 2 of the lowest paths, and a lower one may exist. Moves between sites and conformers are taken to be faster than the step. One calculator jumped between all these structures, which is the likely cause of any warning on its trajectory's energy.", "known_errors": ["Against 15 barriers of small molecules on Ru, Rh, Ir and NiAl, derived from measurements (three are those of functionals that match molecular beams, one of them RPBE), the mean absolute error was 0.41 eV (46% of the mean size) in rev-vdW-DF2, 0.50 (55%) in r²SCAN+rVV10, 0.35 (39%) in optB88-vdW and 0.16 (18%) in RPBE. On average rev-vdW-DF2 put the 7 from the gas 0.56 eV (77%) too low, the 5 splittings on the surface 0.29 eV (31%) too low and the 3 recombinations 0.28 eV (22%) too high. In rev-vdW-DF2, 29 differences between them of over 0.2 eV (0.87 on average) were 58% off, and 86% had the right sign. So rev-vdW-DF2 missed our pass mark (0.2 eV and 25%, with differences under 50% off and 85% right in sign). RPBE met it. Trends between faces are barely tested. No measured case had a halogen, a precursor or a large ligand, or was on Mo or a silicide.", "A random 162 steps were searched again on PET-MAD alone, about three times as hard and from another seed. In rev-vdW-DF2 its top was over 0.1 eV lower (about 14% of a typical barrier) in 24, and that much higher in 11. Only 10 of the lower ones were converged saddles that lead to the products, and those were at most 0.5 eV lower.", "As a test of the program alone, VASP made r²SCAN+rVV10 single points on the same structures for 1099 steps of smaller fragments without spin. Its barriers differed from our DFT code's by a mean 0.004 eV (0.6% of their mean size), and by at most 0.03."], "outcome": "The top is a saddle that was converged on DFT's forces, with a negative curvature along its mode. DFT relaxations from its two sides gave the structures before and after it. Those could stop at 0.05 eV/Å, so either may be a shelf and no true minimum.", "top_above_the_reactants_eV": {"rev-vdW-DF2": 1.44, "r²SCAN+rVV10": 1.37, "optB88-vdW": 1.46, "RPBE": 1.73, "range": "0.36 eV, 24% of their mean size (0.09 eV without RPBE)"}, "reaction_energy_eV": {"rev-vdW-DF2": 1.0, "r²SCAN+rVV10": 0.89, "optB88-vdW": 1.01, "RPBE": 1.22, "range": "0.33 eV, 32% of their mean size (0.12 eV without RPBE)", "signs": "agree"}, "rates": {"about": "By transition-state theory, at kT/h over the highest in free energy of the top and the two sides, with no tunnelling, diffusion or count of equivalent paths. Where two fragments meet, a constant is per site, and is to be multiplied by both coverages. The adsorbate's atoms vibrate harmonically on a rigid slab, with imaginary modes and those under 50 cm⁻¹ raised to that, which understates the entropy of what is loosely bound.", "°C": [200, 300, 400], "forward": {"rev-vdW-DF2_zero_point_change_to_the_top_eV": -0.05, "rev-vdW-DF2_prefactor_over_the_top_at_300_°C_per_s": "3.1e+12", "log10_rate_constant_per_s": {"rev-vdW-DF2": [-2.3, 0.3, 2.2], "r²SCAN+rVV10": [-1.5, 1.0, 2.7], "optB88-vdW": [-2.5, 0.1, 2.0], "RPBE": [-5.4, -2.3, -0.1], "range": [3.9, 3.3, 2.8], "range_without_RPBE": [1.0, 0.9, 0.7]}}, "backward": {"rev-vdW-DF2_zero_point_change_to_the_top_eV": 0.0, "rev-vdW-DF2_prefactor_over_the_top_at_300_°C_per_s": "2.4e+12", "log10_rate_constant_per_s": {"rev-vdW-DF2": [7.7, 8.6, 9.1], "r²SCAN+rVV10": [7.3, 8.2, 8.9], "optB88-vdW": [7.6, 8.4, 9.0], "RPBE": [7.0, 7.9, 8.6], "range": [0.7, 0.7, 0.5], "range_without_RPBE": [0.4, 0.4, 0.2]}}}, "in_rev-vdW-DF2": {"apart": {"BN(C(CH3)(NCH3))(CH3)*": "B to 3 Rh; N to 1 Rh", "B*": "B to 3 Rh", "Me-amd*": "N to 1 Rh (×2)"}, "along_the_path": {"before": {"eV_against_the_top_on_the_structures_mesh": -1.27, "parting_B1–N2_Å": 1.46, "bonded": "B to 3 Rh; N to 1 Rh"}, "top": {"eV_against_the_top_on_the_structures_mesh": 0.0, "parting_B1–N2_Å": 2.47, "bonded": "B to 3 Rh; N to 1 Rh (×2)"}, "after": {"eV_against_the_top_on_the_structures_mesh": -0.34, "parting_B1–N2_Å": 3.23, "bonded": "B to 3 Rh; N to 2 Rh; N to 1 Rh"}}, "at_the_top": {"bonds_to_the_slab_Å": {"B1–Rh(s)": [1.93, 1.94, 2.05], "N2–Rh(s)": [2.09], "N12–Rh(s)": [2.04]}, "own_bonds_Å": {"N2–C3": 1.46, "N2–C7": 1.34, "C7–C8": 1.51, "C7–N12": 1.33, "N12–C13": 1.46}, "bader_charge_e": 0.15, "bader_charges_e": {"B1": 0.38, "N2": -1.05, "C3": 0.32, "C7": 1.03, "C8": 0.02, "N12": -1.05, "C13": 0.32}, "work_function_eV": {"clean": 5.43, "with_it": 4.09}, "d_band_centre_of_the_bonded_atoms_when_clean_eV": -1.77, "largest_move_of_a_slab_atom_Å": 0.19, "wavenumbers_cm-1": "59i 45 76 100 111 156 186 206 235 251 268 367 393 438 520 530 533 559 622 813 963 1001 1022 1064 1072 1095 1123 1138 1347 1361 1365 1396 1405 1417 1422 1431 1432 1459 1478 2882 2889 2931 2948 2955 2967 2977 3034 3064", "structure_Å": "B1 0.00 0.00 1.14; N2 -2.07 -0.82 2.20; C3 -1.77 -2.02 2.97; H4 -1.01 -2.60 2.43; H5 -2.66 -2.67 3.08; H6 -1.36 -1.78 3.97; C7 -2.68 0.21 2.80; C8 -3.08 0.09 4.25; H9 -3.35 -0.95 4.49; H10 -3.95 0.72 4.47; H11 -2.26 0.39 4.92; N12 -2.92 1.35 2.14; C13 -3.41 2.50 2.90; H14 -4.49 2.42 3.12; H15 -3.26 3.41 2.29; H16 -2.85 2.64 3.84; Rh(s) -0.14 1.60 0.05; Rh(s) 1.30 -0.92 0.05; Rh(s) -1.58 -0.87 0.17; Rh(s) -2.88 1.51 0.11"}}, "run_times": ["a search for a fragment's poses with the learned potential PET-MAD (80 atoms): 587 s on 16 vCPUs (Intel Xeon).", "a search for a step's saddles with the learned potential PET-MAD (80 atoms): 1,036 s on 16 vCPUs (Intel Xeon).", "rev-vdW-DF2 search for a saddle and its ends in our DFT code, with the learned potential PET-MAD choosing the steps (80 atoms): 924 s on 16 vCPUs (Intel Xeon).", "rev-vdW-DF2 relaxation of a slab in our DFT code (64 atoms): 27 s on 16 vCPUs (AMD EPYC).", "rev-vdW-DF2 single point on a slab in our DFT code, with a search for lower electronic states, 3 runs (64 to 80 atoms): 18 to 275 s each on 16 vCPUs (AMD EPYC).", "r²SCAN+rVV10 single point on a slab in our DFT code, with a search for lower electronic states, 2 runs (64 to 80 atoms): 101 to 141 s each on 16 vCPUs (AMD EPYC).", "optB88-vdW single point on a slab in our DFT code, with a search for lower electronic states, 2 runs (64 to 80 atoms): 40 to 220 s each on 16 vCPUs (AMD EPYC, Intel Xeon).", "RPBE single point on a slab in our DFT code, with a search for lower electronic states, 2 runs (64 to 80 atoms): 29 to 180 s each on 16 vCPUs (AMD EPYC, Intel Xeon).", "searches for saddles and their ends with a learned potential, and not DFT (80 atoms): 22 s on one shared H100.", "rev-vdW-DF2 force constants of an adsorbate by finite differences in our DFT code, 3 runs (80 atoms): 422 to 1,033 s each on 16 vCPUs (AMD EPYC, Intel Xeon)."]}